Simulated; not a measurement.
{"formula": "Cs2AgGeCl5", "space_group": "Cmc2_1", "property": "Bader charges", "method": {"name": "r²SCAN+rVV10, with Bader's analysis of the density", "program": "our DFT code", "known_error": "In our tests on over 100 crystals, our DFT code's and VASP's mean charges of an element differed by 0.01 e in the median, and by about 0.3 e at most, in perchlorates, where our DFT code's match a calculation with all the electrons."}, "notes": ["Sites are numbered by element in the order of the structure's list, and are given only where an element's atoms differ by 0.05 e or more.", "A Bader charge is not an oxidation state: in a salt it's usually smaller, and in an alloy it also counts how the atoms share the space.", "Our own script averages the atoms' charges, and gives any maximum of the density on a bond between two like atoms of a non-metal or metalloid to those atoms.", "The remaining notes are on the crystal's structure and ground state.", "r²SCAN+rVV10 puts Cu's and Ag's filled d levels too high, so such a compound's gap is typically 1 to 2 eV too narrow, and can close."], "values": {"mean_charges_e": {"Cs": 0.86, "Ag": 0.55, "Ge": 1.17, "Cl": -0.69}, "charges_of_unlike_sites_e": {"Cl1": -0.66, "Cl2": -0.69, "Cl3": -0.69, "Cl4": -0.67, "Cl5": -0.74}, "mean_basin_volumes_Å3": {"Cs": 36.5, "Ag": 24.1, "Ge": 17.6, "Cl": 32.1}}, "structure": {"cell": {"a": 4.185, "b": 19.269, "c": 13.759}, "sites": [["Cs", "4a", 0, 0.1102, 0], ["Cs", "4a", 0, 0.1309, 0.3921], ["Ag", "4a", 0, 0.4425, 0.2231], ["Ge", "4a", 0, 0.2075, 0.6831], ["Cl", "4a", 0, 0.0499, 0.6198], ["Cl", "4a", 0, 0.2847, 0.0583], ["Cl", "4a", 0, 0.3052, 0.3159], ["Cl", "4a", 0, 0.3299, 0.6947], ["Cl", "4a", 0, 0.4976, 0.3869]], "relaxed_in": "r²SCAN+rVV10", "starting_structure": "a calculated one from the Alexandria database"}, "ground_state": {"method": "r²SCAN+rVV10", "program": "our DFT code", "energy_above_hull_meV_per_atom": 78, "magnetic_order": "none"}, "run_times": {"this_property": ["Our DFT code, r²SCAN+rVV10 single point with Bader charges (18 atoms, 80 k-points): 35 s on 16 vCPUs (Intel Xeon)."]}}